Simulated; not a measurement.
{"material": "Mo₀.₇₅W₀.₂₅Te₂ on MgAl₂Se₄", "family": "stacked monolayers of unlike semiconductors", "design": {"first": "MgAl2Se4", "second": "Mo0.75W0.25Te2"}, "what": "The band offsets of one monolayer on another. The barrier for an electron is the second sheet's conduction edge less the first's, and for a hole the first's valence edge less the second's. Where a sheet's two faces are of different elements, the one named last faces the other sheet. A polar sheet's free structure may be given either way up. No sheet's stability was tested. Structures are Cartesian, in Å.", "method": "Each free sheet is relaxed in r²SCAN+rVV10 within its structure type, after a rough relaxation in PBEsol. Its band edges against the vacuum are HSE06's, with r²SCAN's shift by spin–orbit coupling. A slightly strained common cell, relaxed in r²SCAN+rVV10, adds the dipole that joining makes. It stands for a twisted or incommensurate stack, on which the spacing and binding depend. The sheets' mixing of states and screening of each other are left out, as are excitons, and an alloy is one ordered cell. All is in VASP, without spin polarisation.", "check_against_measurements": {"summary": "No barrier for electrons was scored against a measurement in this family. Five between dichalcogenides of Mo, W or Pt were missed by 0.07 eV on average (Baranowski 2017, Li 2021, Catanzaro 2023, Zhao 2024, Zhang 2025). The one that was found for another sheet, from MoS₂ into BN, is converted from two measurements for holes that disagree (Xing 2020, Huberich 2026), and the calculation is 1.3 eV under their mean. The barrier for holes failed its check, mostly through doubtful measurements that it missed by up to 2.8 eV, as from WSe₂ into SnS₂ (Zribi 2019). It was 0.4 to 0.5 eV too small into BN from three dichalcogenides (Ulstrup 2019, Sushko 2020, Magorrian 2022), and 0.4 too large from MoSe₂ into PbI₂ (Xiao 2020). From WS₂ into GaS it is 0.97 eV, against 0.58 for stoichiometric GaS and 0.92 for a sulphur-poor film (Lu 2021). The least change below is a guess from those misses. No binding energy was checked.", "properties": {"barrier for electrons": {"bar": "unchecked", "least_change_taken_as_resolved": "0.6 eV"}}, "failed": {"barrier for holes": "an error in a change of 1.12 eV, against a bar of 0.35 and 1.07 for predicting no change, mostly through three doubtful measurements among nine"}}, "warnings": ["The telluride alloy is in its prismatic form. Grown crystals with over about 8% of W are distorted semimetals instead (Rhodes et al., arXiv:1610.02480)."], "caution": "Some of these results are doubtful; see the notes after them.", "first": {"name": "MgAl2Se4", "formula": "MgAl2Se4", "structure_type": "octahedra between two planes of tetrahedra", "edges_against_the_facing_vacuum_eV": {"r2SCAN": {"valence": -5.153, "conduction": -3.225}, "HSE06": {"valence": -5.462, "conduction": -3.23}, "HSE06_with_spin_orbit_shift": {"valence": -5.329, "conduction": -3.228}}, "edges_in_this_cell's_zone": ["Γ", "Γ"], "gap_eV": 2.101, "least_direct_gap_eV": 2.101, "vacuum_rise_from_far_to_facing_side_eV": 0.0, "before_relaxing": {"symbols": ["Mg", "Se", "Se", "Al", "Al", "Se", "Se"], "cell": [[3.92225, 0.0, 0.0], [-1.961125, 3.396768, 0.0], [0.0, 0.0, 23.64387]], "positions": [[0.0, 0.0, 11.821935], [1.961125, 1.132256, 13.259772], [-0.0, 2.264512, 10.384098], [1.961125, 1.132256, 15.570261], [-0.0, 2.264512, 8.073609], [0.0, 0.0, 16.64387], [0.0, 0.0, 7.0]]}, "relaxed": {"symbols": ["Mg", "Se", "Se", "Al", "Al", "Se", "Se"], "cell": [[3.870182, 0.0, 0.0], [-1.935091, 3.351676, 0.0], [0.0, 0.0, 23.573022]], "positions": [[0.0, 0.0, 11.786511], [1.935091, 1.117225, 13.23052], [0.0, 2.234451, 10.342501], [1.935091, 1.117225, 15.516418], [0.0, 2.234451, 8.056604], [0.0, 0.0, 16.573022], [0.0, 0.0, 7.0]]}}, "second": {"name": "Mo0.75W0.25Te2", "formula": "Mo3WTe8", "structure_type": "trigonal prisms, with the metals ordered in a 2×2 cell", "edges_against_the_facing_vacuum_eV": {"r2SCAN": {"valence": -4.986, "conduction": -3.826}, "HSE06": {"valence": -5.167, "conduction": -3.675}, "HSE06_with_spin_orbit_shift": {"valence": -5.002, "conduction": -3.675}}, "edges_in_this_cell's_zone": ["K", "K"], "gap_eV": 1.328, "least_direct_gap_eV": 1.328, "vacuum_rise_from_far_to_facing_side_eV": 0.0, "before_relaxing": {"symbols": ["Te", "Mo", "Te", "Te", "Mo", "Te", "Te", "Mo", "Te", "Te", "W", "Te"], "cell": [[7.1788, 0.0, 0.0], [-3.5894, 6.217023, 0.0], [0.0, 0.0, 17.58497]], "positions": [[0.0, 2.072341, 7.0], [0.0, 0.0, 8.792485], [0.0, 2.072341, 10.58497], [-1.7947, 5.180853, 7.0], [-1.7947, 3.108512, 8.792485], [-1.7947, 5.180853, 10.58497], [3.5894, 2.072341, 7.0], [3.5894, 0.0, 8.792485], [3.5894, 2.072341, 10.58497], [1.7947, 5.180853, 7.0], [1.7947, 3.108512, 8.792485], [1.7947, 5.180853, 10.58497]]}, "relaxed": {"symbols": ["Te", "Mo", "Te", "Te", "Mo", "Te", "Te", "Mo", "Te", "Te", "W", "Te"], "cell": [[7.085791, 0.0, 0.0], [-3.542896, 6.136475, 0.0], [0.0, 0.0, 17.594649]], "positions": [[-0.000804, 2.045028, 7.001864], [-3.540286, 6.134969, 8.797324], [-0.000804, 2.045028, 10.592785], [-1.771448, 5.113729, 7.0], [-1.771448, 3.071251, 8.797324], [-1.771448, 5.113729, 10.594649], [3.543699, 2.045028, 7.001864], [-0.00261, 6.134969, 8.797324], [3.543699, 2.045028, 10.592785], [1.771448, 5.114657, 7.001864], [1.771448, 3.068238, 8.797324], [1.771448, 5.114657, 10.592785]]}}, "alignment": "type I, with both carriers lowest in Mo₀.₇₅W₀.₂₅Te₂", "barriers_from_first_into_second_eV": {"electron": -0.353, "hole": -0.42}, "stack": {"principal_strains": [[0.0078, 0.0078], [-0.0076, -0.0076]], "spacing_A": 3.781, "rigid_binding_meV_per_A2": 13.96, "rise_of_second_sheet_by_the_dipole_eV": 0.094, "before_relaxing": {"symbols": ["Mg", "Se", "Se", "Al", "Al", "Se", "Se", "Mg", "Se", "Se", "Al", "Al", "Se", "Se", "Mg", "Se", "Se", "Al", "Al", "Se", "Se", "Mg", "Se", "Se", "Al", "Al", "Se", "Se", "Mg", "Se", "Se", "Al", "Al", "Se", "Se", "Mg", "Se", "Se", "Al", "Al", "Se", "Se", "Mg", "Se", "Se", "Al", "Al", "Se", "Se", "Mg", "Se", "Se", "Al", "Al", "Se", "Se", "Mg", "Se", "Se", "Al", "Al", "Se", "Se", "Mg", "Se", "Se", "Al", "Al", "Se", "Se", "Mg", "Se", "Se", "Al", "Al", "Se", "Se", "Mg", "Se", "Se", "Al", "Al", "Se", "Se", "Mg", "Se", "Se", "Al", "Al", "Se", "Se", "Te", "Mo", "Te", "Te", "Mo", "Te", "Te", "Mo", "Te", "Te", "W", "Te", "Te", "Mo", "Te", "Te", "Mo", "Te", "Te", "Mo", "Te", "Te", "W", "Te", "Te", "Mo", "Te", "Te", "Mo", "Te", "Te", "Mo", "Te", "Te", "W", "Te", "Te", "Mo", "Te", "Te", "Mo", "Te", "Te", "Mo", "Te", "Te", "W", "Te"], "cell": [[14.063281, 0.0, 0.0], [-7.031641, 12.179159, 0.0], [0.0, 0.0, 30.596671]], "positions": [[-3.245373, 11.2423, 11.786511], [-3.786268, 9.056298, 13.23052], [-1.622686, 9.680869, 10.342501], [-3.786268, 9.056298, 15.516418], [-1.622686, 9.680869, 8.056604], [-3.245373, 11.2423, 16.573022], [-3.245373, 11.2423, 7.0], [0.540896, 10.305442, 11.786511], [-0.0, 8.119439, 13.23052], [2.163582, 8.744011, 10.342501], [-0.0, 8.119439, 15.516418], [2.163582, 8.744011, 8.056604], [0.540896, 10.305442, 16.573022], [0.540896, 10.305442, 7.0], [4.327164, 9.368583, 11.786511], [3.786268, 7.182581, 13.23052], [5.94985, 7.807153, 10.342501], [3.786268, 7.182581, 15.516418], [5.94985, 7.807153, 8.056604], [4.327164, 9.368583, 16.573022], [4.327164, 9.368583, 7.0], [8.113432, 8.431725, 11.786511], [7.572536, 6.245723, 13.23052], [9.736118, 6.870294, 10.342501], [7.572536, 6.245723, 15.516418], [9.736118, 6.870294, 8.056604], [8.113432, 8.431725, 16.573022], [8.113432, 8.431725, 7.0], [-2.163582, 7.494867, 11.786511], [-2.704477, 5.308864, 13.23052], [-0.540895, 5.933436, 10.342501], [-2.704477, 5.308864, 15.516418], [-0.540895, 5.933436, 8.056604], [-2.163582, 7.494867, 16.573022], [-2.163582, 7.494867, 7.0], [1.622686, 6.558008, 11.786511], [1.081791, 4.372006, 13.23052], [3.245373, 4.996578, 10.342501], [1.081791, 4.372006, 15.516418], [3.245373, 4.996578, 8.056604], [1.622686, 6.558008, 16.573022], [1.622686, 6.558008, 7.0], [5.408954, 5.62115, 11.786511], [4.868059, 3.435148, 13.23052], [7.031641, 4.059719, 10.342501], [4.868059, 3.435148, 15.516418], [7.031641, 4.059719, 8.056604], [5.408954, 5.62115, 16.573022], [5.408954, 5.62115, 7.0], [9.195223, 4.684292, 11.786511], [8.654327, 2.498289, 13.23052], [10.817909, 3.122861, 10.342501], [8.654327, 2.498289, 15.516418], [10.817909, 3.122861, 8.056604], [9.195223, 4.684292, 16.573022], [9.195223, 4.684292, 7.0], [-1.081791, 3.747433, 11.786511], [12.440595, 1.561431, 13.23052], [0.540896, 2.186003, 10.342501], [12.440595, 1.561431, 15.516418], [0.540896, 2.186003, 8.056604], [-1.081791, 3.747433, 16.573022], [-1.081791, 3.747433, 7.0], [2.704477, 2.810575, 11.786511], [2.163582, 0.624572, 13.23052], [4.327164, 1.249144, 10.342501], [2.163582, 0.624572, 15.516418], [4.327164, 1.249144, 8.056604], [2.704477, 2.810575, 16.573022], [2.704477, 2.810575, 7.0], [6.490745, 1.873717, 11.786511], [-1.081791, 11.866873, 13.23052], [8.113432, 0.312286, 10.342501], [-1.081791, 11.866873, 15.516418], [8.113432, 0.312286, 8.056604], [6.490745, 1.873717, 16.573022], [6.490745, 1.873717, 7.0], [10.277013, 0.936858, 11.786511], [2.704477, 10.930014, 13.23052], [4.868059, 11.554586, 10.342501], [2.704477, 10.930014, 15.516418], [4.868059, 11.554586, 8.056604], [10.277013, 0.936858, 16.573022], [10.277013, 0.936858, 7.0], [0.0, 0.0, 11.786511], [6.490745, 9.993156, 13.23052], [-5.408954, 10.617728, 10.342501], [6.490745, 9.993156, 15.516418], [-5.408954, 10.617728, 8.056604], [0.0, 0.0, 16.573022], [0.0, 0.0, 7.0], [-1.44791, 5.24557, 23.594807], [3.823231, 6.258083, 21.799347], [-1.44791, 5.24557, 20.003886], [2.06791, 5.244649, 23.596671], [0.31259, 6.258084, 21.799347], [2.06791, 5.244649, 20.002022], [10.856664, 2.199399, 23.594807], [2.067911, 3.217779, 21.799347], [10.856664, 2.199399, 20.003886], [0.310797, 2.199399, 23.594807], [-1.44791, 3.214789, 21.799347], [0.310797, 2.199399, 20.003886], [5.583731, 5.24557, 23.594807], [10.854872, 6.258083, 21.799347], [5.583731, 5.24557, 20.003886], [9.099551, 5.244649, 23.596671], [7.344231, 6.258084, 21.799347], [9.099551, 5.244649, 20.002022], [3.825023, 2.199399, 23.594807], [9.099551, 3.217779, 21.799347], [3.825023, 2.199399, 20.003886], [7.342438, 2.199399, 23.594807], [5.583731, 3.214789, 21.799347], [7.342438, 2.199399, 20.003886], [-4.96373, 11.33515, 23.594807], [0.307411, 12.347663, 21.799347], [-4.96373, 11.33515, 20.003886], [-1.44791, 11.334229, 23.596671], [-3.20323, 12.347663, 21.799347], [-1.44791, 11.334229, 20.002022], [7.340844, 8.288978, 23.594807], [-1.44791, 9.307359, 21.799347], [7.340844, 8.288978, 20.003886], [-3.205023, 8.288978, 23.594807], [-4.96373, 9.304368, 21.799347], [-3.205023, 8.288978, 20.003886], [2.067911, 11.33515, 23.594807], [7.339052, 12.347663, 21.799347], [2.067911, 11.33515, 20.003886], [5.58373, 11.334229, 23.596671], [3.82841, 12.347663, 21.799347], [5.58373, 11.334229, 20.002022], [0.309203, 8.288978, 23.594807], [5.583731, 9.307359, 21.799347], [0.309203, 8.288978, 20.003886], [3.826617, 8.288978, 23.594807], [2.06791, 9.304368, 21.799347], [3.826617, 8.288978, 20.003886]]}, "relaxed": {"symbols": ["Mg", "Se", "Se", "Al", "Al", "Se", "Se", "Mg", "Se", "Se", "Al", "Al", "Se", "Se", "Mg", "Se", "Se", "Al", "Al", "Se", "Se", "Mg", "Se", "Se", "Al", "Al", "Se", "Se", "Mg", "Se", "Se", "Al", "Al", "Se", "Se", "Mg", "Se", "Se", "Al", "Al", "Se", "Se", "Mg", "Se", "Se", "Al", "Al", "Se", "Se", "Mg", "Se", "Se", "Al", "Al", "Se", "Se", "Mg", "Se", "Se", "Al", "Al", "Se", "Se", "Mg", "Se", "Se", "Al", "Al", "Se", "Se", "Mg", "Se", "Se", "Al", "Al", "Se", "Se", "Mg", "Se", "Se", "Al", "Al", "Se", "Se", "Mg", "Se", "Se", "Al", "Al", "Se", "Se", "Te", "Mo", "Te", "Te", "Mo", "Te", "Te", "Mo", "Te", "Te", "W", "Te", "Te", "Mo", "Te", "Te", "Mo", "Te", "Te", "Mo", "Te", "Te", "W", "Te", "Te", "Mo", "Te", "Te", "Mo", "Te", "Te", "Mo", "Te", "Te", "W", "Te", "Te", "Mo", "Te", "Te", "Mo", "Te", "Te", "Mo", "Te", "Te", "W", "Te"], "cell": [[14.063281, 0.0, 0.0], [-7.031641, 12.179159, 0.0], [0.0, 0.0, 30.946708]], "positions": [[-3.247598, 11.256469, 11.781124], [-3.781922, 9.062935, 13.213312], [-1.621667, 9.687472, 10.337726], [-3.781652, 9.055466, 15.502041], [-1.622722, 9.680918, 8.048486], [-3.244346, 11.242466, 16.550895], [-3.245533, 11.241851, 7.000043], [0.554662, 10.298632, 11.776038], [-0.000237, 8.120326, 13.212779], [2.168611, 8.739883, 10.337828], [0.001079, 8.120573, 15.501483], [2.163476, 8.744044, 8.048495], [0.538451, 10.305324, 16.552354], [0.540501, 10.304603, 7.000638], [4.340782, 9.362996, 11.781053], [3.778911, 7.183152, 13.209463], [5.956084, 7.807925, 10.336751], [3.783962, 7.186489, 15.497891], [5.948391, 7.806643, 8.04678], [4.331135, 9.373819, 16.54462], [4.326762, 9.368887, 7.000094], [8.124042, 8.440281, 11.780459], [7.573966, 6.247637, 13.207038], [9.735916, 6.871161, 10.334818], [7.574412, 6.246213, 15.494774], [9.736524, 6.870084, 8.045549], [8.121907, 8.432606, 16.538239], [8.112559, 8.431887, 7.0003], [-2.163554, 7.510599, 11.776839], [-2.702208, 5.314095, 13.210257], [-0.547109, 5.93087, 10.337989], [-2.701428, 5.306683, 15.499021], [-0.540989, 5.933451, 8.048531], [-2.158931, 7.48998, 16.547449], [-2.162781, 7.494945, 7.000778], [1.608368, 6.550235, 11.776467], [1.074119, 4.372158, 13.215055], [3.244848, 4.995789, 10.335061], [1.081098, 4.373866, 15.504287], [3.245218, 4.997089, 8.045665], [1.621768, 6.564015, 16.549087], [1.622014, 6.55866, 7.000778], [5.403557, 5.629362, 11.776599], [4.864988, 3.434994, 13.208509], [7.031014, 4.059807, 10.340042], [4.863476, 3.434384, 15.496922], [7.031522, 4.059655, 8.049874], [5.406933, 5.627032, 16.530627], [5.408842, 5.620792, 7.000729], [9.203847, 4.684252, 11.773906], [8.655134, 2.494948, 13.208497], [10.81568, 3.116932, 10.336804], [8.65304, 2.493401, 15.497323], [10.81805, 3.124202, 8.04671], [9.19507, 4.675978, 16.533431], [9.194793, 4.684301, 7.000741], [-1.093376, 3.738676, 11.781653], [12.439255, 1.557738, 13.216196], [0.537159, 2.185463, 10.337127], [12.441242, 1.56035, 15.505757], [0.540903, 2.186096, 8.046655], [-1.082842, 3.743953, 16.552315], [-1.081412, 3.747559, 7.000169], [2.691131, 2.815164, 11.780853], [2.161893, 0.627477, 13.215655], [4.323305, 1.254067, 10.336748], [2.163017, 0.624763, 15.505106], [4.328243, 1.248185, 8.04677], [2.698587, 2.815378, 16.549215], [2.704629, 2.809804, 7.000307], [6.487025, 1.864284, 11.775307], [-1.078223, 11.861443, 13.210703], [8.114533, 0.312182, 10.334527], [-1.083333, 11.864669, 15.499771], [8.1129, 0.311925, 8.045377], [6.482483, 1.871959, 16.540045], [6.490888, 1.874003, 7.000605], [10.279279, 0.922928, 11.780977], [2.708017, 10.923948, 13.21417], [4.870265, 11.551629, 10.336962], [2.701659, 10.930922, 15.50317], [4.867831, 11.554548, 8.046639], [10.274984, 0.931763, 16.549751], [10.2775, 0.937456, 7.00021], [2.9e-05, -1e-06, 11.781216], [6.494924, 9.994226, 13.214094], [-5.407609, 10.621136, 10.336839], [6.492259, 9.997516, 15.503028], [-5.408869, 10.617639, 8.04657], [0.004226, 0.001557, 16.555906], [14.063227, 2e-06, 7.0], [-1.445223, 5.247007, 23.936634], [3.821292, 6.2541, 22.137792], [-1.449117, 5.25199, 20.323357], [2.065668, 5.241732, 23.939976], [0.31441, 6.257366, 22.128745], [2.072106, 5.237376, 20.322505], [10.860018, 2.19904, 23.937327], [2.069699, 3.214204, 22.130178], [10.858109, 2.207441, 20.324467], [0.311947, 2.197959, 23.934415], [-1.443933, 3.217674, 22.128195], [0.313478, 2.198468, 20.317603], [5.581912, 5.244212, 23.945035], [-3.207163, 6.262241, 22.135976], [5.587418, 5.241133, 20.343128], [9.102803, 5.246264, 23.946708], [7.343422, 6.259063, 22.145111], [9.097557, 5.25304, 20.338162], [3.822764, 2.195043, 23.938444], [9.103663, 3.221428, 22.138807], [3.832284, 2.194738, 20.326597], [7.346342, 2.196268, 23.941203], [5.586258, 3.210019, 22.140275], [7.352407, 2.203747, 20.334577], [-4.965185, 11.337977, 23.935687], [7.341269, 0.16766, 22.130969], [-4.96814, 11.334556, 20.320968], [-1.447227, 11.333493, 23.937655], [3.82936, 0.165394, 22.129426], [-1.444666, 11.335903, 20.318113], [7.33749, 8.292075, 23.942807], [-1.447843, 9.308844, 22.128138], [7.330141, 8.285765, 20.336941], [-3.203513, 8.291941, 23.938007], [-4.968372, 9.306165, 22.13442], [-3.211686, 8.293143, 20.326797], [2.0692, 11.335602, 23.935062], [0.304958, 0.168269, 22.127417], [2.070716, 11.336903, 20.321069], [5.582896, 11.336467, 23.938307], [10.860849, 0.170436, 22.128912], [5.579114, 11.332503, 20.318129], [0.30756, 8.288273, 23.93443], [5.578393, 9.308434, 22.134916], [0.307512, 8.286866, 20.319449], [3.824212, 8.288671, 23.939073], [2.066212, 9.303251, 22.129098], [3.825093, 8.279554, 20.32883]]}}, "notes_on_the_results": {"warnings": ["One barrier is too near zero for this method to settle the type of alignment."]}, "run_times": ["r²SCAN+rVV10 relaxation of a free sheet in VASP, on 8×8 k-points (7 atoms): 272 s on 16 vCPUs (AMD EPYC).", "r²SCAN and HSE06 bands of a free sheet in VASP, on 12×12 k-points (7 atoms): 394 s on 16 vCPUs (AMD EPYC).", "r²SCAN bands of a free sheet with spin–orbit coupling in VASP, on 24×24 k-points (7 atoms): 183 s on 16 vCPUs (AMD EPYC).", "r²SCAN+rVV10 relaxation of a free sheet in VASP, on 5×5 k-points (12 atoms): 1,678 s on 16 vCPUs (AMD EPYC).", "r²SCAN and HSE06 bands of a free sheet in VASP, on 6×6 k-points (12 atoms): 240 s on 60 vCPUs (AMD EPYC).", "r²SCAN bands of a free sheet with spin–orbit coupling in VASP, on 6×6 k-points (12 atoms): 184 s on 60 vCPUs (Intel Xeon).", "r²SCAN+rVV10 search for the stack's spacing in VASP, on 2×2 k-points (139 atoms): 13,212 s on 60 vCPUs (AMD EPYC).", "r²SCAN+rVV10 relaxation of the stack in VASP, on 2×2 k-points, 2 runs (139 atoms): 3,594 to 5,743 s each on 60 vCPUs (AMD EPYC).", "r²SCAN+rVV10 energy and dipole of the stack in VASP, on 2×2 k-points (139 atoms): 2,289 s on 60 vCPUs (Intel Xeon).", "r²SCAN+rVV10 energy and dipole of the stack's lower sheet in VASP, on 2×2 k-points (91 atoms): 1,434 s on 60 vCPUs (Intel Xeon).", "r²SCAN+rVV10 energy and dipole of the stack's upper sheet in VASP, on 2×2 k-points (48 atoms): 1,640 s on 60 vCPUs (AMD EPYC)."]}